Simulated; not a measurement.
{"fragment": "SiH3Cl", "formula": "SiH3Cl", "face": "CoSi(100)", "about": "Part of a network of reactions for the thermal atomic layer deposition of CoSi on itself. The slab was cut from the crystal at rev-vdW-DF2's lattice (a = 4.419 Å), and is 7.5 Å thick, with its lowest 50% of atoms held and Co and Si outermost. In rev-vdW-DF2 it had the lowest surface energy, by only 1 to 3%, of 29 endings of 6 low-index faces that aren't polar, each in its smallest cell, at chemical potentials midway between those of the film's equilibria with its two neighbouring solids. In rev-vdW-DF2's tests of this slab with Cl, CO and an adatom, a finer k-mesh than the energies' moved an energy of adsorption by up to 0.008 eV (0.5%), a wider cell (where the site was the same) by 0.005 eV (0.3%), and more held layers by 0.01 eV (0.7%), where the percentages are of those energies' mean size. The clean slab has no moment in rev-vdW-DF2, but r²SCAN+rVV10 has a magnetic state that is 20 meV an atom lower, which isn't used.", "method": "Plane-wave PAW DFT. rev-vdW-DF2 made the structures and vibrations, from starts that learned potentials proposed, and r²SCAN+rVV10, optB88-vdW and RPBE are single points on those structures. optB88-vdW is close kin to rev-vdW-DF2, so their agreement shows little, and RPBE has no dispersion, so it binds large fragments too weakly. A star marks what is adsorbed. Each fragment is alone in its cell on a clean face, where a film that grows is crowded and rough. Energies are electronic, with no zero-point energy unless they say so. The slab is Co48Si48, with its lowest 48 atoms held, in a cell of 1.17 nm² by 22.5 Å, with a dipole correction. Its k-mesh is 2×2 shifted for structures and 3×3 for energies, which are extrapolated from a Gaussian smearing of 0.2 eV. Each energy had a search for lower electronic states. rev-vdW-DF2's also tested for a magnet, and the other methods have spin only where it found one. Free molecules and solids were relaxed in rev-vdW-DF2 too, in cells and meshes of their own, and each method has one cutoff for them and the slab. Atoms count as bonded within 1.22 times the sum of their covalent radii plus 0.1 Å, and hollows of different stacking aren't told apart. Wavenumbers are with the slab held still, so by the reduced mass the stretch of a bond to one of its atoms is too low, by up to about half where that atom is much the lighter.", "search": "The learned potential PET-MAD relaxed 40 starts, which were made by bringing the free molecule down onto the face, and as that could put its centre on the slab, 24 more that were docked. It then tried 16 changes to the lowest. Another learned potential relaxed 96 more starts. DFT relaxed 3 of the proposed structures.", "known_errors": ["Against 9 binding energies of H, O and small molecules on Ru, Rh and Ir, derived from measurements, the mean absolute error was 0.33 eV (29% of the mean size) in rev-vdW-DF2, 0.49 (43%) in r²SCAN+rVV10, 0.33 (29%) in optB88-vdW and 0.29 (25%) in RPBE. In rev-vdW-DF2, all of them were too strong. RPBE's error is mostly that of NH₃ and two alkanes, which it binds too weakly or not at all. In rev-vdW-DF2, 7 differences between them of over 0.2 eV (0.61 on average) were 25% off, and 100% had the right sign. So rev-vdW-DF2 missed our pass mark (0.2 eV and 25%, with differences under 50% off and 85% right in sign). Trends between faces are barely tested. No measured case had a halogen, a precursor or a large ligand, or was on Mo or a compound.", "A random 75 early fragments were searched again, about three times as hard and from another seed. In rev-vdW-DF2 that found a state over 0.1 eV lower (3% of a mean formation energy) in 6 of them, by at most 0.8 eV. The larger ones among them had had about 50 to 65 starts on PET-MAD, where later ones have 112."], "first_starts_that_became_something_else_on_PET-MAD": {"SiH2Cl* + H*": 18}, "adsorption_energy_eV": {"reaction": "SiH3Cl(g) → SiH3Cl*", "rev-vdW-DF2": -1.57, "r²SCAN+rVV10": -1.78, "optB88-vdW": -1.49, "RPBE": -0.74, "range": "1.04 eV, 75% of their mean size (0.29 eV without RPBE)", "signs": "agree"}, "formation_energy_eV": {"reaction": "SiH4(g) + HCl(g) → SiH3Cl* + H2(g)", "rev-vdW-DF2": -2.32, "r²SCAN+rVV10": -2.57, "optB88-vdW": -2.28, "RPBE": -1.42, "range": "1.15 eV, 54% of their mean size (0.29 eV without RPBE)", "signs": "agree"}, "desorption": {"about": "Whole, by detailed balance with an ideal gas, assuming that every collision sticks with no barrier, on 15 sites a nm². It may react sooner. The adsorbate's atoms vibrate harmonically on a rigid slab, with imaginary modes and those under 50 cm⁻¹ raised to that, which understates the entropy of what is loosely bound.", "°C": [200, 300, 400], "rev-vdW-DF2_zero_point_change_on_adsorbing_eV": 0.01, "free_energy_of_adsorption_at_10_Pa_eV": {"rev-vdW-DF2": [-0.33, -0.08, 0.17], "r²SCAN+rVV10": [-0.55, -0.3, -0.05], "optB88-vdW": [-0.25, 0.0, 0.24], "RPBE": [0.5, 0.75, 1.0]}, "log10_rate_constant_per_s": {"rev-vdW-DF2": [0.5, 3.3, 5.2], "r²SCAN+rVV10": [-1.8, 1.4, 3.6], "optB88-vdW": [1.3, 3.9, 5.8], "RPBE": [9.3, 10.5, 11.4], "range": [11.1, 9.1, 7.8], "range_without_RPBE": [3.1, 2.5, 2.2]}}, "in_rev-vdW-DF2": {"bonded": "Si to 1 Co; H to 1 Co; Cl to 1 Co", "bonds_to_the_slab_Å": {"Si1–Co(s)": [2.24], "H3–Co(s)": [1.53], "Cl5–Co(s)": [2.35]}, "own_bonds_Å": {"Si1–H2": 1.5, "Si1–H3": 1.85, "Si1–H4": 1.5, "Si1–Cl5": 2.29}, "bader_charge_e": -0.18, "bader_charges_e": {"Si1": 2.04, "H2": -0.64, "H3": -0.29, "H4": -0.64, "Cl5": -0.65}, "work_function_eV": {"clean": 4.79, "with_it": 4.94}, "d_band_centre_of_the_bonded_atoms_when_clean_eV": -1.05, "largest_move_of_a_slab_atom_Å": 0.22, "wavenumbers_cm-1": "72 93 122 191 281 315 460 485 717 728 835 921 1789 2113 2125", "poses_and_their_eV_above_it_on_the_structures_mesh": [["Si to 1 Co; H to 1 Co; Cl to 1 Co", 0.0], ["Si to 1 Co; H to 1 Co; Cl to 1 Co", 0.18], ["Si to 1 Co and 1 Si; H to 1 Co; Cl to 1 Co", 0.22]], "structure_Å": "Si1 0.00 0.00 2.12; H2 -0.79 0.97 2.94; H3 1.20 1.25 1.48; H4 0.93 -0.71 3.05; Cl5 -1.61 -1.63 2.17; Co(s) 0.73 0.71 0.13; Co(s) -2.32 -2.30 0.04"}, "run_times": ["a search for a fragment's poses with the learned potential PET-MAD (101 atoms): 485 s on 16 vCPUs (AMD EPYC).", "relaxations with a learned potential, and not DFT (101 atoms): 6 s on one shared H100.", "rev-vdW-DF2 relaxation of a slab, 4 runs (96 to 101 atoms): 26 to 114 s each on 16 vCPUs (AMD EPYC).", "rev-vdW-DF2 single point on a slab, with a search for lower electronic states, 3 runs (96 to 101 atoms): 20 to 646 s each on 16 vCPUs (AMD EPYC).", "r²SCAN+rVV10 single point on a slab, with a search for lower electronic states, 2 runs (96 to 101 atoms): 140 to 215 s each on 16 vCPUs (AMD EPYC).", "optB88-vdW single point on a slab, with a search for lower electronic states, 2 runs (96 to 101 atoms): 38 to 71 s each on 16 vCPUs (AMD EPYC).", "RPBE single point on a slab, with a search for lower electronic states, 2 runs (96 to 101 atoms): 33 to 91 s each on 16 vCPUs (AMD EPYC).", "rev-vdW-DF2 force constants of an adsorbate by finite differences in the DFT code (101 atoms): 662 s on 16 vCPUs (AMD EPYC)."]}